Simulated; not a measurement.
{"formula": "La3Ni3Sb4", "space_group": "I-43d", "property": "orbital make-up of the electronic states", "method": {"name": "r²SCAN, with Löwdin's projections of the states", "program": "our DFT code", "known_error": "In our tests on 61 crystals, our DFT code and VASP agreed within 0.05 eV on a centre and 1 point on a share nine times in ten, but another choice of orbitals often changes a share by 10 to 60% of itself, and typically moves a centre by 0.1 eV, or by 0.3 for an early metal's d and 0.7 for a metal's p."}, "notes": ["Our DFT code projects the states on free atoms' orbitals, made orthogonal by Löwdin's method, and our own script averages over energy, so counts and shares are approximate.", "A shell's centre is the mean energy of the middle 80% of its filled states, over all its element's atoms, and its marks are the means around their 10% and 90% points. Its count includes its share of the bonds, so a formally empty shell has one too.", "Energies are from the Fermi level, and states are counted down to −12 eV, or −17 for La 5d, Sb 5s and Sb 5p. A shell may have gaps between its marks, so its centre is a mean and needn't be a level. Weight in a distant band can pull a mark far out, and the centre too.", "Densities of states are of both spins, and are converged to about 5%, except beside narrow peaks and in dips. Those at the Fermi level are averaged over about 0.1 eV, so beside a steep edge they take in its tail.", "The rest of the states lies in shells that aren't named, such as most elements' outer s, or in no orbital, as between the atoms. Most metals' empty p shells aren't projected on, so their neighbours' counts and shares take in part of that weight.", "The d shell of La is wide enough to take in part of the neighbours' states, so its weight in the filled states and at the Fermi level can be too high.", "The f shell of La is empty in the free atom, so its count is mixed in from other states, and its weight in the filled states and at the Fermi level depends much on the projection.", "These states are calculated without spin–orbit coupling, which would split Sb 5p."], "structure": {"cell": {"a": 9.771}, "sites": [["La", "12a", 0.375, 0, 0.25], ["Ni", "12b", 0.875, 0, 0.25], ["Sb", "16c", 0.0735, 0.0735, 0.0735]], "relaxed_in": "r²SCAN", "starting_structure": "a calculated one from the Alexandria database"}, "values": {"filled_shells": {"La 5d": {"electrons_per_atom": 2.3, "centre_eV": -2.36, "lower_mark_eV": null, "upper_mark_eV": -0.3}, "La 4f": {"electrons_per_atom": 0.2, "centre_eV": -1.42, "lower_mark_eV": -4.0, "upper_mark_eV": -0.1}, "Ni 3d": {"electrons_per_atom": 8.9, "centre_eV": -1.4, "lower_mark_eV": -2.6, "upper_mark_eV": -0.5}, "Sb 5s": {"electrons_per_atom": 1.6, "centre_eV": -9.16, "lower_mark_eV": -9.9, "upper_mark_eV": -6.5}, "Sb 5p": {"electrons_per_atom": 3.6, "centre_eV": -2.52, "lower_mark_eV": -4.8, "upper_mark_eV": -0.4}}, "states_at_the_fermi_level_per_eV_per_atom": 0.95, "mean_states_per_eV_per_atom_in_ranges_from_the_fermi_level": {"−1.5 to 0 eV": 1.66, "−0.3 to 0 eV": 1.1, "0 to 0.3 eV": 0.7, "0 to 1.5 eV": 0.21}, "shares_at_the_fermi_level_percent": {"Ni 3d": 37, "Sb 5p": 33, "La 5d": 20, "La 4f": 4, "Sb 5s": 1, "the rest": 5}, "states_at_the_fermi_level_per_eV_per_atom_of_its_element": {"La 5d": 0.63, "La 4f": 0.12, "Ni 3d": 1.18, "Sb 5s": 0.024, "Sb 5p": 0.8}}, "ground_state": {"method": "r²SCAN", "program": "our DFT code", "energy_above_hull_meV_per_atom": 77, "magnetic_order": "none"}, "notes_on_the_results": {"notes": ["Part of La 5d lies far down, among the s bands, which pull its lower mark down to −7.5 eV, so that isn't given as a value.", "Within 1.5 eV of the Fermi level the density of states, per eV and atom and averaged over about 0.1 eV, is highest (3.37) at −1.40 eV. It stays above half of that from −1.63 to −1.02 eV, which reaches beyond those 1.5 eV. Unaveraged, it is under 0.002, as in a gap or a very light band, from about +0.64 to +1.29 eV."]}, "run_times": {"this_property": ["Our DFT code, r²SCAN single point with density of states (20 atoms, 5×5×5 k-mesh, 10×10×10 k-mesh for the density of states): 94 s on 16 vCPUs (Intel Xeon)."]}}